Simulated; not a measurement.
{"formula": "RbTlAl2Cl8", "space_group": "R-3", "property": "electric field gradients and quadrupole couplings", "method": {"name": "r²SCAN+rVV10", "program": "dft", "known_error": "In our tests on 74 crystals, 83 quadrupole couplings of various elements lay typically 10% from the measured ones, and within 25% four times in five, though small ones can be far off."}, "notes": ["The gradients are for atoms at rest. Vzz is the tensor's principal value of largest size. A coupling is the size of eQVzz/h, for the isotope's tabulated quadrupole moment Q (Stone, IAEA, INDC(NDS)-0833, 2021). A site's number counts its element's sites in the structure's order.", "Spin–orbit coupling is left out, which can move the gradients at and beside Tl. In our tests it moved some heavy elements' by next to nothing, and Bi's in Bi₂Se₃ by over half.", "We haven't compared a gradient at Tl with measurement, so the known error doesn't cover it.", "The remaining notes are on the crystal's structure and ground state.", "Without spin–orbit coupling, the gap in r²SCAN+rVV10 of a halide of Tl or Pb is typically about 10% too narrow.", "With spin–orbit coupling a gap in r²SCAN+rVV10 is usually too narrow, so it needn't be nearer the real one than the gap without."], "structure": {"cell": {"a": 6.693, "c": 26.798}, "sites": [["Rb", "3a", 0, 0, 0], ["Tl", "3b", 0, 0, 0.5], ["Al", "6c", 0, 0, 0.2588], ["Cl", "6c", 0, 0, 0.3387], ["Cl", "18f", 0.0011, 0.4094, 0.4349]], "relaxed_in": "r²SCAN+rVV10", "starting_structure": "a calculated one from the Alexandria database"}, "values": {"sites": {"Rb": {"Vzz_1e21_V_per_m2": -3.12, "asymmetry": 0.0, "isotope": "87Rb", "quadrupole_coupling_size_MHz": 10.1, "highest_NQR_line_MHz": 5.03}, "Tl": {"Vzz_1e21_V_per_m2": 1.38, "asymmetry": 0.0}, "Al": {"Vzz_1e21_V_per_m2": -0.196, "asymmetry": 0.0, "isotope": "27Al", "quadrupole_coupling_size_MHz": 0.694, "highest_NQR_line_MHz": 0.208}, "Cl1": {"Vzz_1e21_V_per_m2": 11.1, "asymmetry": 0.0, "Vzz_axis": "along c (towards a neighbouring Al)", "isotope": "35Cl", "quadrupole_coupling_size_MHz": 21.9, "highest_NQR_line_MHz": 11.0}, "Cl2": {"Vzz_1e21_V_per_m2": 10.8, "asymmetry": 0.29, "Vzz_axis": "towards a neighbouring Al", "isotope": "35Cl", "quadrupole_coupling_size_MHz": 21.3, "highest_NQR_line_MHz": 10.8}}}, "ground_state": {"method": "r²SCAN+rVV10", "program": "dft", "energy_above_hull_meV_per_atom": 10, "magnetic_order": "none"}, "notes_on_the_results": {"notes": ["By Löwdin's projections, Cl1's p orbital along the axis of Vzz holds 1.70 electrons, and the two across it 1.91 each on average; Cl2's p orbital along the axis of Vzz holds 1.69 electrons, and the two across it 1.89 each on average. These counts move charge from anions to cations, so they compare only between sites with like neighbours, and to about 0.03 electron. In our tests such counts followed large changes of a gradient, but not always those of about 10%."]}, "run_times": {"this_property": ["r²SCAN+rVV10 single point with electric field gradients (12 atoms, 196 k-points): 13 s on 16 vCPUs (Intel Xeon).", "r²SCAN+rVV10 single point (12 atoms, 196 k-points): 17 s on 16 vCPUs (Intel Xeon).", "Together these used 8.0 vCPU-minutes."]}}